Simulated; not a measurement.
{"formula": "RbTl2TaF8", "space_group": "P2/m", "property": "spin–orbit splittings at the band edges", "method": {"name": "r²SCAN with spin–orbit coupling", "program": "dft", "known_error": "In our tests on 11 semiconductors with no atom heavier than tellurium, r²SCAN's split-off energies were typically 5% under the measured ones (in Carrier and Wei, arXiv:cond-mat/0403409), while its gaps are usually too narrow, and its spin splittings have had only one test against measurement (Sakano et al., arXiv:1205.3005)."}, "notes": ["The bands, and so the gap, were made self-consistent with spin–orbit coupling, with no atom moved.", "The crystal has an inversion, which with time reversal keeps every level twofold, so no band's spins are split.", "Coordinates of k are in the reciprocal axes of the conventional cell.", "The remaining notes are on the crystal's structure and ground state.", "The gap of a halide in r²SCAN is typically 25 to 35% too narrow, by our tests."], "values": {"r²SCAN_gap_without_the_coupling_eV": 3.49, "r²SCAN_gap_with_the_coupling_eV": 3.4, "valence_top_at": "zone-boundary point k = (0.5, 0, −0.5)", "conduction_bottom_at": "zone-boundary point k = (0.5, 0, 0)", "valence_spin_splitting_meV": 0, "valence_spin_splitting_coefficient_α_eV_Å": 0, "conduction_spin_splitting_meV": 0, "conduction_spin_splitting_coefficient_α_eV_Å": 0}, "structure": {"cell": {"a": 4.775, "b": 8.154, "c": 6.621, "beta": 94.86}, "sites": [["Rb", "1a", 0, 0, 0], ["Tl", "2l", 0.5, 0.235, 0.5], ["Ta", "1b", 0, 0.5, 0], ["F", "2m", 0.4831, 0, 0.2719], ["F", "2n", 0.3488, 0.5, 0.1598], ["F", "4o", 0.1203, 0.3303, 0.8272]], "relaxed_in": "r²SCAN", "starting_structure": "a calculated one from the Alexandria database"}, "ground_state": {"method": "r²SCAN", "program": "dft", "energy_above_hull_meV_per_atom": 87, "magnetic_order": "none"}, "notes_on_the_results": {"notes": ["Without the coupling, neither edge is a threefold level that lies clear of the other bands, so no split-off energy is given."]}, "run_times": {"this_property": ["r²SCAN+SOC single point with band energies (12 atoms, 45 k-points, with a search for the band edges over many further k-points): 17 s on 16 vCPUs (Intel Xeon)."]}}